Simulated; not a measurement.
{"formula": "SrBi2Ta2O9", "space_group": "Cmc2_1", "property": "point defect", "of": {"defect": "Li on Sr's site"}, "method": {"name": "HSE06 supercell at one k-point, with the atoms relaxed from where r²SCAN left them after a search in PBEsol, and corrected for its size, with r²SCAN's changes of energy in a larger supercell of 252 atoms", "program": "VASP 6.6.1, with our DFT code for the band gap and the permittivities, and pydefect 0.10.1 for the correction", "known_error": "Only two deep acceptors' levels were checked, which were 0.06 and 0.13 eV deeper than measured; it binds localised holes less deeply than our study in r²SCAN, by up to 2 eV in the widest gaps; those tests had no larger supercell and no relaxation in the hybrid."}, "notes": ["Charges from +1 to −1 were calculated, in a supercell of 112 atoms whose images lie 11.1 Å apart. There, at one mean-value k-point, away from Γ, VASP relaxed 22 defect structures with PBEsol, and then, with r²SCAN, the best at each charge that the defect held. A relaxation stops, often at its first step in the second functional, once it is predicted to gain under 4 meV more in the first or 8 meV in the second, and that gain is counted. One that runs out of steps may have up to 50 meV left. The size correction (after Kumagai and Oba) uses a static permittivity of 66 to 86 by axis.", "In such a compound of Bi and Ta, HSE06's gap may be too wide as well as too narrow, and the levels' depths err with it."], "caution": "Some of these results are doubtful; see the notes after them.", "values": {"host_band_gap_eV": 3.76, "stable_charges": null, "transition_levels": [{"charges": "+1/-1", "above_valence_band_eV": null, "below_conduction_band_eV": null}]}, "structure": {"cell": {"a": 25.136, "b": 5.553, "c": 5.558}, "sites": [["Sr", "4a", 0, 0.2479, 0], ["Bi", "8b", 0.1999, 0.2819, 0.0865], ["Ta", "8b", 0.0833, 0.2521, 0.4971], ["O", "4a", 0, 0.2068, 0.4828], ["O", "8b", 0.0675, 0.491, 0.7453], ["O", "8b", 0.0836, 0.0132, 0.2252], ["O", "8b", 0.1567, 0.317, 0.4772], ["O", "8b", 0.2502, 0.0203, 0.2954]], "relaxed_in": "r²SCAN", "starting_structure": "a measured one from the Crystallography Open Database"}, "ground_state": {"method": "r²SCAN", "program": "our DFT code", "energy_above_hull_meV_per_atom": 0, "magnetic_order": "none"}, "notes_on_the_results": {"notes": ["VASP then relaxed the perfect cell and three of the defect's structures in HSE06, on the same lattice. The perfect cell's atoms moved by up to 0.05 Å, which gained 0.16 eV, and the defect's structures were given the same moves beforehand. The valence-band top is the perfect cell's highest level, moved by r²SCAN's step from its k-point to the true top. The gap of 3.76 eV is HSE06's by our DFT code on r²SCAN's structure, plus the 0.01 eV by which relaxing widened it at the cell's k-point. These values leave out spin–orbit coupling, which narrows the ground state's gap by 0.02 eV.", "With r²SCAN, VASP also relaxed the states that are stable or nearly so in a larger supercell, of 252 atoms whose images lie 15.1 Å apart, and corrected them likewise. That changed their energies by −0.04 eV at +1, −0.02 eV at 0 and 0.00 eV at −1. HSE06 wasn't run in that cell, and its energies at those charges are given the same changes.", "As the Fermi level rises through the gap, the defect's charge seems to go from +1 to −1. (+1/−1) isn't settled: at a charge of 0, the study in r²SCAN, with self-interaction taken out, traps its hole, and the hybrid binds it less than that study does, and by under 0.6 eV if at all, starting from a structure from that study. Whatever that state's energy, the charges +1 and −1 cross 0.63 eV above the valence-band top and 3.13 eV below the conduction-band bottom, so the acceptor level is at least that deep. The charge of +1 may not be stable at all, since the state at a charge of 0 may lie lower.", "Counting from the valence-band top, the study from r²SCAN's energies, in HSE06's gap of 3.75 eV on r²SCAN's structure, has (+1/0) unsettled at 0.40 eV; (0/−1) at 0.84 eV. That study's energy at a charge of 0 isn't plain r²SCAN's, whose self-interaction tends to spread a carrier. The trapped hole's energy is taken from its orbital, as calculated in the same structure without that carrier.", "At a charge of −1, it has 8 O at 2.05 to 2.95 Å, where Sr had 12 O at 2.52 to 3.03 Å, and lies 0.7 Å off the site. At a charge of +1, it has 9 O at 2.14 to 3.09 Å, where Sr had 12 O at 2.52 to 3.03 Å, and lies 0.4 Å off the site, and one O atom has moved 1.2 Å towards the defect's site.", "The defect's own relaxation in HSE06 gained 0.04 eV at +1 and 0.01 eV at −1. With self-interaction taken out, the study in r²SCAN traps a hole 0.84 eV from the valence-band top, at a charge of 0. Methods can differ by half an eV or more on such a carrier, even on one structure.", "These further numbers aren't settled. A state at a charge of 0 isn't counted, since a carrier is bound less than in r²SCAN with its self-interaction taken out. If it is counted, then by HSE06's own states, at +1, 0 and −1, the metastable (0/−1) lies 0.48 eV above the valence-band top.", "Places off the site weren't searched at a charge of −1, and so small an ion may lie lower at one. This Li has no valence electron left to give once the defect's charge is −1, so at +1 the further holes are on the host's atoms, some of which may have formed a new bond. Only the nearest neighbours are listed, so longer bonds may be left out.", "The remaining notes are on the crystal's structure and ground state.", "Without spin–orbit coupling, a wide gap in r²SCAN of an oxide of Bi is typically within about 10% of the measured edge of absorption."]}, "run_times": {"this_property": ["Our DFT code, r²SCAN single point (28 atoms, 36 k-points): 13 s on 4 vCPUs (AMD EPYC).", "Our DFT code, HSE06 single point with band energies (28 atoms, 36 k-points, bands at 3 k-points): 3.7 min on 16 vCPUs (AMD EPYC).", "Our DFT code, r²SCAN single point with band energies (28 atoms, 72 k-points, bands at 4 k-points): 10 s on 16 vCPUs (AMD EPYC).", "Our DFT code, r²SCAN DFPT Γ-point phonons, permittivity and Born charges with their ground state (28 atoms, 48 k-points, further k-points of its own for the field's response): 2.9 min on 16 vCPUs (AMD EPYC).", "pydefect, finite-size charge corrections, 36 runs: 1 to 4 s each on 4 vCPUs, summing to 94 s.", "Its runs, timed or not, include those on the perfect crystal, and the semilocal search for the defect's structures."]}}